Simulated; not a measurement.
{"material": "amorphous Ge₂₄Se₆₃S₇Te₆", "family": "infrared chalcogenide glasses", "design": {"base": "Se", "second": "Ge", "second_percent": 24, "third": "Te", "third_percent": 6, "fourth": "S", "fourth_percent": 7}, "nominal_atomic_percent": {"Ge": 24.0, "S": 7.0, "Se": 63.0, "Te": 6.0}, "method": "A learned potential (a NEP) cooled 6 melts of about 100 atoms (starting temperature 1200 K) at 0.7 K/ps, under 0.3 GPa, and another, PET-MAD, annealed them. r²SCAN+rVV10 then relaxed each glass's atoms and volume at 0 K. The melts were cooled under a load, which was chosen to bring six trial glasses near their measured densities. So fast a quench leaves more disorder than a real glass has, and the composition may really crystallise or unmix. VASP then calculated the cells in r²SCAN+rVV10 at one k-point, without spin. A cell counts as relaxed if no force is over 0.15 eV/Å. A learned potential proposes how the ions follow a strain or a field, and directions in which it slides are pinned. That can leave one cell's modulus a fifth too high. The moduli are Voigt's averages, an upper bound. Neighbours are counted within 0.4 Å of the sum of their covalent radii but not across four-membered rings, and their means are over the atoms. The mean bond length averages each kind of bond's median. The formation energy is from the elements' crystals and molecules, whose runs had their own cutoff and k-meshes, with no correction. The electrons' responses are plain r²SCAN's. The spectrum is of independent electrons on a finer mesh, with the empty bands raised by HSE06's shift. Tauc's line is fitted where α is 100,000 to 400,000 per cm. The index is at 1550 nm, from that spectrum alone. The index leaves out the defects' absorption, below the Tauc gap or under 0.25 eV in r²SCAN. A nearly gapless cell's index can be a fifth from the others'.", "check_against_measurements": {"summary": "Against measurements on chalcogenide films and glasses, this method's mean error, and its root-mean-square error in a change, were: density 3% low and 4% (32 cases, and 1 with no value); Young's modulus 14% low and 20% (32 cases); index 7% high and 11% (18 cases); dielectric constant κ 4% high and 24% (8 cases, and 2 with no value); Tauc gap 22% low and 29% (27 cases). Over amorphous materials of all sorts, they were 1% high and 2% for 50 bond lengths, and 1% high and 13% for 53 coordination numbers. Between like materials the Tauc gap did no better than predicting no change. There were too few cases to judge dielectric constant κ. No formation energy or thermal conductivity was compared.", "properties": {"density": {"bar": "met", "least_change_taken_as_resolved": "10%"}, "Young's modulus": {"bar": "missed, with an error in a change of 20%, against a bar of 13% and 44% for predicting no change", "least_change_taken_as_resolved": "22%"}, "refractive index": {"bar": "missed, with an error in a change of 11%, against a bar of 3.5% and 22% for predicting no change", "least_change_taken_as_resolved": "13%"}, "mean bond length": {"bar": "missed, with an error in a change of 2.7% among films, against a bar of 2% and 22% for predicting no change", "least_change_taken_as_resolved": "4%"}, "mean coordination number": {"bar": "missed, with an error in a change of 13% (15% among films), against a bar of 10% and 69% for predicting no change", "least_change_taken_as_resolved": "17%"}}, "failed": {"Tauc gap, between like materials": "an error in a change of 29%, against a bar of 9% and 24% for predicting no change"}}, "remarks": ["Tauc's line is fitted to the cells' mean r²SCAN spectrum of independent electrons, raised by that much, where α is 100,000 to 400,000 cm⁻¹."], "density_g_per_cm3": {"mean": 4.101, "standard_error": 0.034, "cells": 6}, "youngs_modulus_gpa": {"mean": 14.027, "standard_error": 0.625, "cells": 6}, "refractive_index": {"mean": 2.49, "standard_error": 0.03, "cells": 4}, "static_dielectric_constant": {"mean": 8.925, "standard_error": 0.851, "cells": 4}, "tauc_gap_ev": {"mean": 1.622, "standard_error": 0.057, "cells": 4}, "mean_coordination": {"mean": 2.49, "standard_error": 0.004, "cells": 6}, "mean_bond_length_angstrom": {"mean": 2.38, "standard_error": 0.002, "cells": 6}, "formation_energy_ev_per_atom": {"mean": -0.138, "standard_error": 0.003, "cells": 6}, "reuss_lower_bound_on_youngs_modulus_gpa": 11.526, "neighbours": {"Ge": {"S": {"number": 0.486, "median_distance_angstrom": 2.242}, "Se": {"number": 3.458, "median_distance_angstrom": 2.38}, "Te": {"number": 0.056, "median_distance_angstrom": 2.613}}, "S": {"Ge": {"number": 1.667, "median_distance_angstrom": 2.242}, "Se": {"number": 0.262, "median_distance_angstrom": 2.201}, "Te": {"number": 0.071, "median_distance_angstrom": 2.4}}, "Se": {"Ge": {"number": 1.317, "median_distance_angstrom": 2.38}, "S": {"number": 0.029, "median_distance_angstrom": 2.201}, "Se": {"number": 0.508, "median_distance_angstrom": 2.356}, "Te": {"number": 0.153, "median_distance_angstrom": 2.561}}, "Te": {"Ge": {"number": 0.222, "median_distance_angstrom": 2.613}, "S": {"number": 0.083, "median_distance_angstrom": 2.4}, "Se": {"number": 1.611, "median_distance_angstrom": 2.561}, "Te": {"number": 0.167, "median_distance_angstrom": 2.75}}}, "spectrum": {"note": "Near and below the gap it includes the defect states that so fast a quench leaves.", "photon_energy_ev": [0.6, 1.1, 1.6, 2.1, 2.6, 3.1, 3.6, 4.1, 4.6], "epsilon_2": [0.0, 0.175, 0.161, 1.115, 3.14, 4.904, 6.01, 5.916, 5.413]}, "notes_on_the_results": {"remarks": ["HSE06's highest filled and lowest empty levels at Γ, which may be a defect's, lie 1.76, 1.74, 0.71, 1.87 eV apart in the cells. It puts the six levels on each side of the gap 0.58 eV further apart, on average, than r²SCAN does.", "The cells' own indices are 2.531, 2.450, 2.550, 2.424, and those cells' mean density is 4.073 g/cm³."]}, "run_times": ["melt and quench on a learned NEP in LAMMPS, and an anneal on PET-MAD-S 1.6, 6 runs (100 atoms): 1,304 to 1,513 s each on 4 vCPUs (AMD EPYC).", "r²SCAN+rVV10 relaxation in VASP, 6 runs (100 atoms): 946 to 4,475 s each on 16 vCPUs (AMD EPYC, Intel Xeon).", "r²SCAN response to a field in VASP, 4 runs (100 atoms): 1,341 to 4,858 s each on 16 vCPUs (AMD EPYC, Intel Xeon).", "r²SCAN+rVV10 force constants in VASP, 4 runs (100 atoms): 846 to 1,056 s each on 16 vCPUs (AMD EPYC).", "r²SCAN+rVV10 elastic constants in VASP, 6 runs (100 atoms): 1,111 to 3,135 s each on 16 vCPUs (AMD EPYC).", "HSE06 levels in VASP, 4 runs (100 atoms): 227 to 371 s each on 16 vCPUs (AMD EPYC, Intel Xeon).", "r²SCAN optical spectrum in VASP, 4 runs (100 atoms): 799 to 1,051 s each on 16 vCPUs (AMD EPYC)."]}